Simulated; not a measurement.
{"material": "amorphous C₆₁Si₃₃H₆ at 2.788 g/cm³", "family": "covalent amorphous films", "design": {"base": "C", "second": "H", "second_percent": 6, "third": "Si", "third_percent": 33, "fourth": null, "fourth_percent": 0, "packing": 104}, "nominal_atomic_percent": {"C": 61.0, "H": 6.0, "Si": 33.0}, "method": "One cell of this glass, which learned potentials quenched from the melt and DFT then relaxed. One cell's values scatter about the glass's. Springs hindered gas molecules from forming while it was hot, and where there is Si they also hinder any O from bonding to C or H. The density is an input. So fast a quench leaves far more dangling bonds than a real film has, and the composition may really crystallise or unmix. VASP then calculated the cells in r²SCAN+rVV10 at one k-point, without spin. A cell counts as relaxed if no force is over 0.15 eV/Å. A learned potential proposes how the ions follow a strain or a field, and directions in which it slides are pinned. That can leave one cell's modulus a fifth too high. The moduli are Voigt's averages, an upper bound. Neighbours are counted within 0.4 Å of the sum of their covalent radii but not across four-membered rings, and their means are over the atoms other than hydrogen. The mean bond length averages each kind of bond's median, and leaves out bonds to hydrogen. The formation energy is from the elements' crystals and molecules, whose runs had their own cutoff and k-meshes, with no correction. The electrons' responses are plain r²SCAN's. The spectrum is of independent electrons on a finer mesh, with the empty bands raised by HSE06's shift. The index is at 633 nm, from ε∞ in a finite field, with that spectrum's dispersion. A defect's absorption can pull a cell's index below √ε∞.", "check_against_measurements": {"summary": "Against measurements on deposited films, at their measured densities, this method's mean error, and its root-mean-square error in a change, were: Young's modulus 15% high and 31% (9 cases, and 4 with no value); index 31% high and 76% (10 cases, and 7 with no value); dielectric constant κ 4% low and 23% (13 cases, and 1 with no value). Over amorphous materials of all sorts, they were 1% high and 2% for 50 bond lengths, and 1% high and 13% for 53 coordination numbers. The index did no better than predicting no change. No formation energy or thermal conductivity was compared.", "properties": {"Young's modulus": {"bar": "missed, with an error in a change of 31%, against a bar of 22% and 143% for predicting no change", "least_change_taken_as_resolved": "37%"}, "dielectric constant κ": {"bar": "missed, with an error in a change of 23%, against a bar of 15% and 40% for predicting no change", "least_change_taken_as_resolved": "27%"}, "mean bond length": {"bar": "missed, with an error in a change of 2.7% among films, against a bar of 2% and 22% for predicting no change", "least_change_taken_as_resolved": "4%"}, "mean coordination number": {"bar": "missed, with an error in a change of 13% (15% among films), against a bar of 10% and 69% for predicting no change", "least_change_taken_as_resolved": "17%"}}, "failed": {"refractive index": "an error in a change of 76%, against a bar of 3.5% and 18% for predicting no change"}}, "atoms_in_the_cell": {"C": 63, "H": 6, "Si": 34}, "density_g_per_cm3": 2.788, "youngs_modulus_gpa": 295.662, "mean_coordination": 3.814, "mean_bond_length_angstrom": 1.792, "formation_energy_ev_per_atom": 0.364, "pressure_gpa": 2.168, "bulk_modulus_gpa": 179.401, "shear_modulus_gpa": 120.646, "hse06_gap_between_levels_at_gamma_ev": 0.647, "failures": ["It gave no response to a field. Its ε∞ was very uneven or far too large, as a level in the gap can make it, and is left out."], "structure_from_the_learned_potential": {"cubic_cell_side_angstrom": 10.076, "positions_angstrom": {"C": [[2.85, 1.349, 7.003], [9.666, 7.65, 3.286], [9.314, 9.395, 0.047], [4.693, 3.413, 4.878], [3.387, 5.151, 1.529], [6.85, 5.093, 5.666], [10.013, 1.808, 0.079], [1.585, 9.794, 3.272], [7.184, 7.667, 9.766], [7.793, 6.212, 5.306], [6.503, 5.283, 2.605], [8.145, 0.252, 7.682], [5.18, 6.403, 9.415], [4.086, 4.919, 7.344], [8.633, 8.564, 3.955], [5.77, 7.719, 9.308], [9.539, 2.708, 2.855], [7.28, 5.908, 1.406], [7.015, 4.981, 0.261], [3.907, 2.917, 9.315], [7.258, 2.71, 9.442], [9.783, 0.83, 4.559], [1.948, 5.269, 8.909], [3.612, 5.55, 5.999], [5.903, 5.22, 9.55], [2.74, 0.008, 9.895], [2.653, 2.106, 1.915], [5.785, 7.694, 3.3], [9.172, 6.379, 9.258], [5.265, 6.178, 3.108], [3.416, 7.91, 7.788], [1.73, 7.474, 0.629], [4.289, 0.537, 4.16], [2.222, 2.757, 6.786], [6.432, 8.337, 1.94], [0.353, 4.875, 1.415], [9.097, 9.576, 5.031], [0.128, 6.606, 3.966], [9.314, 0.575, 0.589], [0.755, 7.183, 6.891], [8.17, 2.347, 5.602], [9.477, 1.975, 5.479], [7.586, 3.632, 0.411], [6.444, 1.897, 2.668], [9.371, 0.361, 2.084], [2.367, 8.625, 3.565], [5.342, 0.2, 8.78], [8.21, 7.295, 8.849], [7.134, 1.48, 4.97], [6.855, 3.023, 8.056], [9.067, 3.928, 3.55], [9.034, 1.346, 3.191], [0.652, 8.504, 7.72], [9.653, 4.618, 6.752], [7.527, 1.15, 3.456], [2.954, 8.524, 4.929], [0.766, 9.895, 2.048], [6.082, 8.757, 5.966], [7.086, 7.324, 1.087], [1.263, 0.779, 4.279], [1.57, 3.893, 4.33], [3.994, 6.179, 2.221], [3.678, 9.515, 1.062]], "H": [[9.801, 9.081, 5.692], [10.03, 1.904, 9.066], [6.013, 1.254, 1.883], [5.065, 3.247, 5.913], [8.984, 0.941, 7.544], [0.958, 9.384, 7.13]], "Si": [[6.183, 3.504, 1.825], [5.269, 3.935, 8.403], [7.841, 3.846, 6.669], [3.006, 3.884, 5.381], [3.427, 0.536, 2.56], [6.86, 1.191, 8.572], [1.404, 2.432, 3.284], [3.603, 6.234, 8.513], [2.597, 7.228, 6.229], [0.605, 3.277, 5.944], [1.539, 1.029, 0.779], [9.424, 3.291, 1.101], [2.758, 0.384, 5.465], [0.14, 8.256, 1.344], [5.199, 8.655, 7.741], [5.122, 5.235, 4.915], [4.797, 8.869, 4.563], [9.035, 8.882, 8.41], [0.481, 4.965, 3.308], [9.14, 6.119, 0.978], [7.807, 9.521, 2.644], [3.011, 7.852, 1.933], [2.761, 3.818, 8.178], [5.347, 9.174, 0.371], [7.12, 7.716, 4.683], [7.497, 10.038, 5.992], [3.903, 3.358, 1.106], [9.596, 6.283, 5.725], [2.076, 8.536, 9.047], [0.371, 5.754, 8.069], [5.467, 1.91, 4.253], [3.711, 1.129, 8.665], [1.826, 5.616, 0.604], [7.679, 4.877, 3.964]]}}, "structure_relaxed_by_dft": {"cubic_cell_side_angstrom": 10.076, "positions_angstrom": {"C": [[2.859, 1.346, 7.01], [9.675, 7.64, 3.278], [9.303, 9.413, 0.043], [4.673, 3.427, 4.856], [3.384, 5.161, 1.534], [6.847, 5.09, 5.683], [10.064, 1.81, 0.064], [1.527, 9.782, 3.294], [7.149, 7.652, 9.787], [7.814, 6.212, 5.303], [6.474, 5.291, 2.646], [8.149, 0.239, 7.678], [5.187, 6.386, 9.403], [4.096, 4.899, 7.345], [8.634, 8.547, 3.958], [5.749, 7.711, 9.278], [9.524, 2.707, 2.843], [7.276, 5.89, 1.441], [7.024, 4.983, 0.278], [3.909, 2.914, 9.331], [7.294, 2.718, 9.445], [9.762, 0.829, 4.566], [1.96, 5.287, 8.892], [3.582, 5.57, 5.994], [5.92, 5.224, 9.545], [2.762, 0.008, 9.893], [2.658, 2.085, 1.946], [5.771, 7.699, 3.313], [9.171, 6.378, 9.268], [5.253, 6.182, 3.134], [3.418, 7.931, 7.783], [1.731, 7.487, 0.627], [4.302, 0.541, 4.163], [2.204, 2.769, 6.777], [6.429, 8.302, 1.975], [0.393, 4.834, 1.397], [9.094, 9.561, 5.034], [0.162, 6.6, 3.945], [9.301, 0.589, 0.578], [0.761, 7.194, 6.872], [8.156, 2.35, 5.614], [9.456, 1.965, 5.495], [7.606, 3.634, 0.412], [6.447, 1.911, 2.654], [9.356, 0.368, 2.083], [2.365, 8.677, 3.55], [5.359, 0.219, 8.756], [8.191, 7.289, 8.873], [7.121, 1.487, 4.972], [6.838, 3.014, 8.055], [9.054, 3.961, 3.516], [9.028, 1.343, 3.207], [0.656, 8.516, 7.712], [9.643, 4.627, 6.777], [7.517, 1.145, 3.45], [2.954, 8.556, 4.928], [0.745, 9.89, 2.057], [6.076, 8.751, 5.971], [7.042, 7.293, 1.111], [1.236, 0.763, 4.301], [1.535, 3.875, 4.343], [3.985, 6.184, 2.24], [3.706, 9.514, 1.045]], "H": [[9.791, 9.071, 5.713], [0.035, 1.883, 9.049], [5.992, 1.288, 1.862], [5.044, 3.227, 5.89], [8.995, 0.915, 7.489], [0.959, 9.41, 7.131]], "Si": [[6.197, 3.533, 1.834], [5.271, 3.929, 8.397], [7.841, 3.849, 6.676], [2.985, 3.89, 5.386], [3.488, 0.534, 2.554], [6.885, 1.194, 8.564], [1.389, 2.408, 3.304], [3.598, 6.239, 8.482], [2.591, 7.245, 6.22], [0.584, 3.272, 5.957], [1.563, 1.025, 0.786], [9.438, 3.267, 1.082], [2.746, 0.396, 5.467], [0.141, 8.25, 1.359], [5.205, 8.672, 7.736], [5.124, 5.244, 4.946], [4.802, 8.871, 4.568], [9.042, 8.873, 8.414], [0.485, 4.955, 3.286], [9.144, 6.038, 0.978], [7.802, 9.506, 2.65], [3.03, 7.867, 1.911], [2.771, 3.816, 8.17], [5.379, 9.187, 0.313], [7.114, 7.704, 4.708], [7.494, 10.037, 5.986], [3.903, 3.347, 1.116], [9.608, 6.276, 5.716], [2.082, 8.546, 9.035], [0.382, 5.784, 8.065], [5.461, 1.928, 4.254], [3.718, 1.135, 8.655], [1.834, 5.63, 0.586], [7.678, 4.902, 3.992]]}}, "run_times": ["melt and quenches on learned NEPs in LAMMPS, and an anneal on PET-MAD-S 1.6, 6 runs (102 to 103 atoms): 5,477 to 6,708 s each on 4 vCPUs (AMD EPYC).", "r²SCAN+rVV10 relaxation in VASP, 4 runs (103 atoms): 238 to 781 s each on 16 vCPUs (AMD EPYC, Intel Xeon).", "r²SCAN response to a field in VASP, 3 runs (103 atoms): 1,578 to 1,821 s each on 16 vCPUs (AMD EPYC).", "r²SCAN+rVV10 force constants in VASP, 3 runs (103 atoms): 362 to 636 s each on 16 vCPUs (AMD EPYC, Intel Xeon).", "r²SCAN+rVV10 elastic constants in VASP, 4 runs (103 atoms): 418 to 897 s each on 16 vCPUs (AMD EPYC, Intel Xeon).", "HSE06 levels in VASP, 3 runs (103 atoms): 65 to 88 s each on 16 vCPUs (AMD EPYC, Intel Xeon).", "r²SCAN optical spectrum in VASP, 3 runs (103 atoms): 280 to 577 s each on 16 vCPUs (AMD EPYC, Intel Xeon)."]}